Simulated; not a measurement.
{"formula": "VNiAl2", "space_group": "P4/mmm", "property": "Bader charges", "method": {"name": "r²SCAN, with Bader's analysis of the density", "program": "our DFT code", "known_error": "In our tests on over 100 crystals, our DFT code's and VASP's mean charges of an element differed by 0.01 e in the median, and by about 0.3 e at most, in perchlorates, where our DFT code's match a calculation with all the electrons."}, "notes": ["A Bader charge is not an oxidation state: in a salt it's usually smaller, and in an alloy it also counts how the atoms share the space.", "Our own script averages the atoms' charges, and gives any maximum of the density on a bond between two like atoms of a non-metal or metalloid to those atoms.", "Electrons between the atoms, as in an electride, count as an atom's unless the density has a maximum there.", "The remaining notes are on the crystal's structure and ground state.", "r²SCAN can give a metal moments that are too large, or that the real one lacks, and can choose the wrong order."], "caution": "The crystal's structure or ground state is in some doubt; see the notes after the results.", "structure": {"cell": {"a": 3.99, "c": 3.331}, "sites": [["V", "1a", 0, 0, 0], ["Ni", "1c", 0.5, 0.5, 0], ["Al", "2e", 0, 0.5, 0.5]], "relaxed_in": "r²SCAN", "starting_structure": "a calculated one from the Alexandria database"}, "values": {"mean_charges_e": {"V": 0.18, "Ni": -1.62, "Al": 0.72}, "mean_basin_volumes_Å3": {"V": 13.3, "Ni": 18.2, "Al": 10.8}}, "ground_state": {"method": "r²SCAN", "program": "our DFT code", "energy_above_hull_meV_per_atom": 89, "magnetic_order": "antiferromagnetic"}, "notes_on_the_results": {"notes": ["The remaining notes are on the crystal's structure and ground state.", "Another structure of this formula, one built by analogy with a form of MnNiAl₂, in space group P4/mmm too but with its atoms arranged differently, lies 77 meV per atom below the crystal."]}, "run_times": {"this_property": ["Our DFT code, r²SCAN single point with Bader charges (8 atoms, 882 k-points, spin-polarised): 90 s on 4 vCPUs (Intel Xeon)."]}}